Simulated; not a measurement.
{"formula": "La2CuMnSe5", "space_group": "Cmc2_1", "property": "plasma frequency and Fermi velocity", "method": {"name": "r²SCAN", "program": "The DFT code and BoltzTraP2 26.3.1", "known_error": "In our tests on 28 metals, its plasma frequencies missed the measured ones by 13% in the median and were mostly too high, most of all in the magnets Fe and FeSn, at 1.7 and 2.6 times the measured."}, "notes": ["BoltzTraP2 interpolated the bands from 605 irreducible k-points. The sums over the Fermi surface are at 300 K, without spin–orbit coupling. The plasma frequency is Drude's, unscreened. All electrons are taken to have one mean free path λ, which isn't calculated. Correlations that make electrons heavier are left out.", "These are the figures of the magnetic order that is given, and can change much with that order.", "The remaining notes are on the crystal's structure and ground state.", "Without a U, r²SCAN can turn an insulating sulfide or selenide with moments into a metal, as r²SCAN did GaV₄S₈ in our tests, though most such metals had no gap in HSE06 either.", "r²SCAN can give a metal moments that are too large, or that the real one lacks, and can choose the wrong order."], "values": {"plasma_frequency_eV": 1.2, "rms_fermi_velocity_1e5_m_per_s": 1.61, "resistivity_times_mean_free_path_1e-16_ohm_m2": 59.0, "lowest_plasma_frequency_eV": 0.77, "highest_plasma_frequency_eV": 1.48, "resistivity_times_mean_free_path_along_best_axis_1e-16_ohm_m2": 41.8, "resistivity_times_mean_free_path_along_worst_axis_1e-16_ohm_m2": 118, "spin_polarisation_of_current_percent": 77}, "structure": {"cell": {"a": 4.086, "b": 17.574, "c": 11.88}, "sites": [["La", "4a", 0, 0.1151, 0], ["La", "4a", 0, 0.1266, 0.3854], ["Cu", "4a", 0, 0.4326, 0.2441], ["Mn", "4a", 0, 0.1977, 0.6791], ["Se", "4a", 0, 0.0521, 0.643], ["Se", "4a", 0, 0.2886, 0.0289], ["Se", "4a", 0, 0.3053, 0.3362], ["Se", "4a", 0, 0.3503, 0.6895], ["Se", "4a", 0, 0.5005, 0.4187]], "relaxed_in": "r²SCAN", "starting_structure": "a calculated one from the Alexandria database"}, "ground_state": {"method": "r²SCAN", "program": "dft", "energy_above_hull_meV_per_atom": 41, "magnetic_order": "ferromagnetic"}, "notes_on_the_results": {"notes": ["The plasma frequency is 1.48 eV along a, 1.25 along c and 0.77 along b, with a root mean square of 1.20.", "The resistivity times λ is 41.8 × 10⁻¹⁶ Ω m² along a, 54.2 along c and 118 along b, with a harmonic mean of 59.0.", "The mean plasma frequency is 1.13 eV for the majority spin and 0.41 eV for the minority spin, which add in squares. In these sums the two spins have 0.45 and 0.06 states per eV and atom, with root-mean-square velocities of 1.61 and 1.61 × 10⁵ m/s. With one relaxation time, the current's spin polarisation is 77%, in favour of the majority spin."]}, "run_times": {"this_property": ["r²SCAN single point with band energies, 8 runs (18 atoms, 320 k-points, spin-polarised): from 1.7 min (bands at 48 k-points) to 5.3 min (bands at 320 k-points) on 16 vCPUs, summing to 31 min.", "BoltzTraP2, band interpolation and Boltzmann transport, 4 runs (18 atoms, 12 bands): from 3 s (48 irreducible k-points) to 5 s (605 irreducible k-points) on 4 vCPUs (AMD EPYC), summing to 14 s.", "Together these used 8.2 vCPU-hours."]}}